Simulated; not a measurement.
{"formula": "MgBe2Se3", "space_group": "Cc", "property": "vacancy", "of": {"defect": "Be vacancy", "site": ["Be", "4a", 0.4961, 0.2431, 0.9937], "charge": 0}, "method": {"name": "r²SCAN supercell, relaxed in a fixed cell", "program": "dft", "known_error": "In 25 pure metals the vacancy's energy was 0.3 eV from the measured one on average and up to 1.1 eV off, and five vacancies other than O's in compounds with a gap were 0.2 to 1.1 eV too low; no alloy or metallic compound was checked, and of magnetic compounds only two oxides, whose O vacancies were 0.3 and 0.9 eV too high."}, "notes": ["It is in a supercell of 60 atoms that repeats every 10.7 Å.", "In the compound the chemical potential of Be is at most its element's, and wherever it is lower, the vacancy costs less by as much.", "Only the neutral defect was calculated, though in a crystal with a gap a charged one may cost less.", "An element's sites are numbered in the order in which the structure lists them.", "The remaining notes are on the crystal's structure and ground state.", "The gap in r²SCAN is typically 20 to 30% too narrow, by our tests."], "values": {"formation_energy_with_its_atom_put_in_its_element_eV": 3.89, "element_as": "hcp Be (space group P6_3/mmc)", "change_of_net_moment_muB": 0.0}, "structure": {"cell": {"a": 6.624, "b": 11.589, "c": 6.565, "beta": 108.44}, "sites": [["Mg", "4a", 0, 0.0877, 0], ["Be", "4a", 0.0024, 0.4167, 0.9946], ["Be", "4a", 0.4961, 0.2431, 0.9937], ["Se", "4a", 0.3549, 0.3986, 0.0964], ["Se", "4a", 0.3594, 0.2315, 0.6274], ["Se", "4a", 0.4054, 0.0803, 0.1305]], "relaxed_in": "r²SCAN", "starting_structure": "a calculated one from the Alexandria database"}, "ground_state": {"method": "r²SCAN", "program": "dft", "energy_above_hull_meV_per_atom": 51, "magnetic_order": "none"}, "notes_on_the_results": {"notes": ["Of the sites that DFT relaxed, the cheapest is Be2. With no atom moved, it would take 4.30 eV in a run without spin, and perhaps far less with spin.", "Relaxing moves the nearest atoms: 4 Se by between 0.59 Å inwards and 0.15 Å outwards. That counts only the distance from the site, and the whole move is up to 1.03 Å. The distances that shorten by 0.4 Å or more, to under 3.6 Å, are 1 Se–Se from 3.67 to 2.45 Å, 1 Be–Mg from 3.87 to 3.42 Å and 1 Be–Be from 3.78 to 3.31 Å. One further Be atom moves by 0.6 Å.", "The crystal's gap in r²SCAN is 3.18 eV, and the vacancy leaves 2.0 empty states in it, about 1.7 eV above the valence band. Its filled levels lie up to about 0.3 eV above the valence band.", "A learned potential (PET-OMat) gave DFT its first guesses, and found no other low minimum by pushing the atoms around this vacancy. Eight further starting structures for DFT had a new bond between two of the vacancy's anions. One of those gave the lowest form. Also relaxed: Be2 from a starting structure with bonded anions, 0.05 eV higher (its largest move is Se's 1.09 Å, its shortest new contact is Se–Se at 2.42 Å and its highest filled level lies about 0.4 eV above the valence band); Be1 from a starting structure with bonded anions, 0.06 eV higher (its largest move is Se's 0.94 Å and its shortest new contact is Se–Se at 2.44 Å); Be1 from its first guess, 0.09 eV higher (its largest move is Se's 0.23 Å); Be2 from a starting structure with bonded anions, 0.16 eV higher; Be2 from its first guess, 0.17 eV higher; Be1 from a starting structure with bonded anions, 0.19 eV higher; Be1 from a starting structure with bonded anions, 0.29 eV higher; Be2 from a starting structure with bonded anions, 0.30 eV higher; Be1 from a starting structure with bonded anions, 0.45 eV higher."]}, "run_times": {"this_property": ["The learned potential PET-OMat, relaxations of a supercell with a vacancy (59 atoms, 2 defect positions): 62 s on 16 vCPUs (AMD EPYC).", "r²SCAN relaxation in a fixed cell, 13 runs (6 k-points): from 13 s (59 atoms, 4 steps) to 64 s (59 atoms, 7 steps) on 16 vCPUs, summing to 8.0 min.", "r²SCAN single point, 31 runs (59 atoms): from 9 s (6 k-points) to 1.9 min (18 k-points, spin-polarised) on 16 vCPUs, summing to 23 min.", "r²SCAN single point, 2 runs (12 atoms): 12 s (30 k-points) and 24 s (90 k-points) on 4 vCPUs (Intel Xeon).", "Together these used 8.5 vCPU-hours.", "Its runs, timed or not, include those on the perfect crystal, but not any shared ones behind its element's energy."]}}